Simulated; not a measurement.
{"formula": "Gd2Cl5", "space_group": "P2_1/m", "property": "magnetic ground state among collinear orders", "method": {"name": "r²SCAN+rVV10", "program": "dft", "known_error": "On compounds whose moments are Gd's in our tests, it told rightly whether a magnet has a net moment or is an antiferromagnet in 74 of 88, and gave a net moment to 14 of the 68 antiferromagnets. Its competing phases and elements may have used any of our builds. Put on one zero, their energies agreed within 0.13 meV per atom in nine of ten, but about one magnetic run in fifty ended in another state."}, "notes": ["The moments are spins alone, and a site's is that within a sphere whose radius is about 0.4 of its atom's shortest bond.", "A label such as Gd1 counts that element's sites, in the structure's order."], "caution": "Some of these results are doubtful; see the notes after them.", "values": {"magnetic_order": "ferromagnetic", "kind_of_order_is_decided_in_this_method": false, "net_moment_μB_per_formula_unit": 15.0, "magnetisation_T": 1.01, "site_moments_μB": {"Gd1": 7.13, "Gd2": 7.14}, "list_of_orders": [{"order": "parallel spins", "energy_meV_per_magnetic_atom": 0}, {"order": "spins opposed in none of the Gd1–Gd1 pairs at 3.90 Å, all of the Gd2–Gd2 pairs at 4.54 Å, none of the Gd1–Gd1 pairs at 4.58 Å and none of the Gd1–Gd2 pairs at 5.48 Å", "energy_meV_per_magnetic_atom": 0.4}, {"order": "spins opposed in none of the Gd1–Gd1 pairs at 3.90 Å, none of the Gd2–Gd2 pairs at 4.54 Å, all of the Gd1–Gd1 pairs at 4.58 Å and none of the Gd1–Gd2 pairs at 5.48 Å", "energy_meV_per_magnetic_atom": 0.4}, {"order": "spins opposed in all of the Gd1–Gd1 pairs at 3.90 Å, half of the Gd2–Gd2 pairs at 4.54 Å, half of the Gd1–Gd1 pairs at 4.58 Å and half of the Gd1–Gd2 pairs at 5.48 Å", "energy_meV_per_magnetic_atom": 30}]}, "structure": {"cell": {"a": 7.209, "b": 3.895, "c": 12.314, "beta": 88.71}, "sites": [["Gd", "2e", 0.0744, 0.25, 0.1617], ["Gd", "2e", 0.5749, 0.25, 0.6597], ["Cl", "2e", 0.1459, 0.25, 0.9299], ["Cl", "2e", 0.3116, 0.25, 0.4883], ["Cl", "2e", 0.6677, 0.25, 0.2716], ["Cl", "2e", 0.6539, 0.25, 0.8801], ["Cl", "2e", 0.9554, 0.25, 0.6779]], "relaxed_in": "r²SCAN+rVV10", "starting_structure": "a calculated one, made by putting other elements into a structure from the Materials Project or the Crystallography Open Database and relaxing it with the learned potential PET-OMat"}, "ground_state": {"method": "r²SCAN+rVV10", "program": "dft", "energy_above_hull_meV_per_atom": 0}, "notes_on_the_results": {"notes": ["By their coarse meshes of k-points, the list's energies can be several meV off.", "The crystal's strongest bonds, judged by their lengths, formed layers before its relaxation, and now form a three-dimensional network.", "The magnetic order is undecided, since the lowest states are too close to rank with confidence. One of them has opposed spins and no net moment, and the values are for another.", "This is the lowest state found from 27 collinear starts. The list's distances and energies, per Gd, are from rougher runs with fewer k-points, on the structure relaxed from parallel spins. With the full k-points, and relaxed only where that promised a gain, the best other state of short period (spins opposed in none of the Gd1–Gd1 pairs at 3.90 Å, all of Gd2–Gd2 at 4.54 Å, all of Gd1–Gd1 at 4.58 Å and none of Gd1–Gd2 at 5.48 Å) lies 0.8 meV per Gd higher. An order that turns over less often, as with two layers up and two down, or unevenly, as with one spin in four, lies closer to parallel spins, at +0.4 meV per Gd with the full k-points, but isn't counted as the best other state. In the rougher runs, an opposed order at +1.5 meV per Gd has a gap in r²SCAN+rVV10 that is 0.13 eV wider than parallel spins'. The list leaves out further states, from +0.8 up.", "At its size, the gap in r²SCAN+rVV10 is typically 20 to 40% too narrow, by our tests, and can be under half the real one."]}}